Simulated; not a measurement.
{"material": "amorphous In₆₇Si₁₅Sn₁₀Zn₈ oxide", "family": "amorphous oxide semiconductors", "design": {"base": "In", "second": "Si", "second_percent": 15, "third": "Zn", "third_percent": 8, "fourth": "Sn", "fourth_percent": 10}, "nominal_atomic_percent": {"In": 25.92, "O": 61.32, "Si": 5.8, "Sn": 3.87, "Zn": 3.09}, "method": "One cell of this glass, which learned potentials quenched from the melt and DFT then relaxed. One cell's values scatter about the glass's. Springs kept the hot anions from pairing. So fast a quench leaves more disorder than a real glass has, and the composition may really crystallise or unmix. VASP then calculated the cells in r²SCAN+rVV10 at one k-point, without spin. A cell counts as relaxed if no force is over 0.15 eV/Å. A learned potential proposes how the ions follow a strain or a field, and directions in which it slides are pinned. That can leave one cell's modulus a fifth too high. The moduli are Voigt's averages, an upper bound. Neighbours are counted within 1.32 times the cation's usual distance to its three nearest anions, and their means are over the cations. The mean bond length averages each kind of bond's median. The formation energy is from the elements' crystals and molecules, whose runs had their own cutoff and k-meshes, with no correction. The electrons' responses are plain r²SCAN's. The spectrum is of independent electrons on a finer mesh, with the empty bands raised by HSE06's shift. Tauc's line is fitted where α is 30,000 to 200,000 per cm, and no gap is given where it ends well below the cells' lowest transitions. The index is at 633 nm, from ε∞ in a finite field, with that spectrum's dispersion.", "check_against_measurements": {"summary": "Against measurements on dense films and bulk glasses of oxides and oxynitrides, this method's mean error, and its root-mean-square error in a change, were: density 1% low and 5% (45 cases); Young's modulus 18% low and 21% (29 cases); index 1% high and 3% (34 cases); dielectric constant κ 3% low and 37% (76 cases); Tauc gap 13% low and 23% (31 cases, and 1 with no value). Over amorphous materials of all sorts, they were 1% high and 2% for 50 bond lengths, and 1% high and 13% for 53 coordination numbers. No formation energy or thermal conductivity was compared.", "properties": {"density": {"bar": "met", "least_change_taken_as_resolved": "12%"}, "Young's modulus": {"bar": "missed, with an error in a change of 21% (23% among films), against a bar of 11% and 64% for predicting no change", "least_change_taken_as_resolved": "26%"}, "refractive index": {"bar": "missed, with an error in a change of 4.1% among films, against a bar of 3.5% and 19% for predicting no change", "least_change_taken_as_resolved": "7%"}, "dielectric constant κ": {"bar": "missed, with an error in a change of 37% (45% among films), against a bar of 15% and 90% for predicting no change", "least_change_taken_as_resolved": "57%"}, "mean bond length": {"bar": "missed, with an error in a change of 2.7% among films, against a bar of 2% and 22% for predicting no change", "least_change_taken_as_resolved": "4%"}, "mean coordination number": {"bar": "missed, with an error in a change of 13% (15% among films), against a bar of 10% and 69% for predicting no change", "least_change_taken_as_resolved": "17%"}}}, "atoms_in_the_cell": {"In": 26, "O": 62, "Si": 6, "Sn": 4, "Zn": 3}, "density_g_per_cm3": 6.184, "youngs_modulus_gpa": 113.352, "mean_coordination": 5.385, "mean_bond_length_angstrom": 2.083, "formation_energy_ev_per_atom": -1.978, "bulk_modulus_gpa": 116.606, "shear_modulus_gpa": 42.359, "failures": [], "structure_from_the_learned_potential": {"cubic_cell_side_angstrom": 10.917, "positions_angstrom": {"In": [[7.309, 4.804, 6.692], [0.839, 3.371, 10.104], [9.016, 2.916, 0.986], [4.783, 7.974, 1.812], [5.17, 6.894, 9.665], [9.387, 2.288, 7.164], [1.114, 0.284, 8.58], [9.67, 8.457, 4.894], [7.027, 5.743, 2.097], [7.805, 7.852, 7.781], [10.556, 6.415, 1.871], [3.761, 4.592, 1.062], [4.349, 7.544, 6.638], [7.268, 10.0, 2.424], [2.128, 6.43, 4.472], [7.875, 2.2, 4.569], [4.227, 4.404, 7.251], [8.686, 10.885, 9.712], [8.43, 5.131, 9.782], [1.611, 9.056, 2.579], [4.435, 0.133, 3.923], [6.267, 2.286, 9.557], [3.386, 1.436, 0.272], [3.646, 1.325, 7.106], [0.067, 8.268, 10.059], [10.73, 5.529, 7.225]], "O": [[1.552, 1.255, 6.571], [10.04, 0.818, 8.429], [7.55, 1.539, 6.51], [3.946, 5.757, 5.47], [2.055, 1.843, 9.578], [7.49, 6.786, 5.745], [0.215, 4.402, 2.542], [1.387, 2.38, 3.833], [10.879, 10.368, 10.653], [2.357, 4.997, 10.35], [3.371, 3.089, 5.806], [4.884, 6.201, 0.67], [9.944, 1.425, 5.13], [0.308, 7.551, 3.658], [7.249, 7.075, 9.805], [3.314, 6.996, 8.697], [4.903, 0.228, 5.943], [10.651, 7.51, 6.51], [6.72, 10.836, 8.428], [8.937, 3.894, 5.659], [7.932, 1.651, 10.628], [8.367, 9.365, 6.466], [5.151, 0.61, 10.526], [4.879, 2.995, 0.285], [0.32, 9.743, 5.618], [4.704, 2.674, 8.258], [8.914, 5.765, 3.032], [2.74, 4.603, 3.228], [7.478, 4.417, 0.552], [5.396, 4.453, 2.586], [3.314, 10.595, 8.366], [9.386, 7.127, 0.265], [2.073, 0.063, 1.139], [7.049, 7.733, 1.305], [0.705, 5.003, 5.359], [5.199, 9.923, 2.395], [10.815, 1.801, 0.863], [5.894, 6.908, 3.494], [0.662, 6.49, 8.986], [8.807, 5.973, 7.905], [0.906, 9.161, 8.203], [2.397, 10.523, 4.02], [8.107, 9.74, 0.549], [3.083, 7.671, 3.016], [1.004, 7.766, 0.942], [7.779, 2.402, 2.546], [7.0, 0.215, 4.19], [5.654, 5.78, 7.793], [2.214, 3.088, 1.28], [4.683, 8.691, 10.671], [8.914, 8.784, 9.404], [2.319, 7.969, 6.123], [5.626, 8.451, 8.048], [10.905, 10.574, 2.566], [2.245, 4.844, 7.755], [6.15, 3.7, 5.332], [0.023, 3.535, 7.89], [10.126, 4.355, 10.776], [7.951, 8.511, 3.803], [4.573, 2.072, 3.214], [5.722, 8.71, 5.376], [7.696, 3.565, 8.463]], "Si": [[6.74, 7.684, 4.605], [1.558, 3.506, 2.728], [0.439, 0.288, 1.085], [2.179, 5.894, 9.004], [8.058, 8.1, 0.019], [0.932, 8.623, 6.675]], "Sn": [[5.01, 10.024, 9.264], [6.821, 10.62, 6.257], [4.48, 3.866, 4.261], [0.777, 0.632, 4.663]], "Zn": [[1.423, 3.326, 6.272], [5.99, 2.658, 1.873], [9.972, 4.679, 4.232]]}}, "structure_relaxed_by_dft": {"cubic_cell_side_angstrom": 10.895, "positions_angstrom": {"In": [[7.289, 4.823, 6.703], [0.836, 3.368, 10.086], [9.014, 2.951, 1.01], [4.767, 7.977, 1.801], [5.131, 6.89, 9.643], [9.352, 2.312, 7.207], [1.121, 0.276, 8.566], [9.627, 8.359, 4.846], [6.995, 5.734, 2.083], [7.773, 7.881, 7.766], [10.545, 6.305, 1.79], [3.753, 4.588, 1.074], [4.321, 7.544, 6.602], [7.271, 10.028, 2.427], [2.117, 6.397, 4.449], [7.872, 2.23, 4.583], [4.204, 4.409, 7.259], [8.675, 10.877, 9.7], [8.448, 5.184, 9.787], [1.57, 9.003, 2.554], [4.383, 0.115, 3.93], [6.28, 2.362, 9.586], [3.395, 1.423, 0.267], [3.652, 1.333, 7.113], [0.058, 8.243, 10.011], [10.659, 5.483, 7.186]], "O": [[1.554, 1.238, 6.557], [10.026, 0.8, 8.399], [7.534, 1.566, 6.526], [3.945, 5.738, 5.461], [2.069, 1.845, 9.55], [7.466, 6.784, 5.718], [0.206, 4.317, 2.552], [1.448, 2.312, 3.823], [10.876, 10.341, 10.615], [2.339, 5.004, 10.352], [3.388, 3.077, 5.808], [4.873, 6.193, 0.665], [9.943, 1.505, 5.118], [0.286, 7.474, 3.611], [7.2, 7.109, 9.778], [3.285, 6.972, 8.652], [4.906, 0.245, 5.936], [10.624, 7.461, 6.469], [6.751, 10.758, 8.404], [8.965, 3.955, 5.725], [7.946, 1.673, 10.621], [8.356, 9.337, 6.409], [5.174, 0.627, 10.493], [4.878, 2.999, 0.293], [0.273, 9.701, 5.577], [4.737, 2.681, 8.245], [8.898, 5.704, 2.983], [2.732, 4.578, 3.225], [7.452, 4.412, 0.525], [5.384, 4.434, 2.583], [3.312, 10.572, 8.357], [9.338, 7.093, 0.247], [2.073, 0.059, 1.143], [7.021, 7.729, 1.305], [0.725, 4.963, 5.355], [5.201, 9.918, 2.405], [10.792, 1.803, 0.833], [5.845, 6.882, 3.48], [0.631, 6.459, 8.948], [8.774, 6.011, 7.904], [0.903, 9.132, 8.167], [2.364, 10.453, 4.015], [8.092, 9.733, 0.555], [3.064, 7.639, 2.992], [0.992, 7.716, 0.909], [7.784, 2.408, 2.557], [7.046, 0.235, 4.196], [5.644, 5.764, 7.796], [2.224, 3.06, 1.271], [4.633, 8.69, 10.647], [8.904, 8.777, 9.386], [2.302, 7.953, 6.081], [5.585, 8.431, 8.018], [10.856, 10.546, 2.543], [2.23, 4.795, 7.759], [6.203, 3.714, 5.279], [0.013, 3.53, 7.951], [10.148, 4.424, 10.833], [7.905, 8.492, 3.77], [4.573, 2.053, 3.23], [5.68, 8.703, 5.346], [7.718, 3.589, 8.472]], "Si": [[6.697, 7.673, 4.58], [1.573, 3.455, 2.729], [0.438, 0.288, 1.073], [2.151, 5.873, 8.985], [8.027, 8.098, 0.019], [0.908, 8.595, 6.637]], "Sn": [[5.016, 10.013, 9.242], [6.829, 10.62, 6.24], [4.489, 3.856, 4.267], [0.757, 0.612, 4.666]], "Zn": [[1.419, 3.292, 6.269], [5.986, 2.634, 1.891], [9.958, 4.656, 4.221]]}}, "run_times": ["melt and quench on the learned potential PET-MAD-S 1.6 (with VASP's single points, to correct its pressure), 6 runs (98 to 101 atoms): 2,162 to 4,268 s each on 16 vCPUs (AMD EPYC, Intel Xeon).", "r²SCAN+rVV10 relaxation in VASP, 6 runs (98 to 101 atoms): 649 to 15,972 s each on 16 vCPUs (AMD EPYC, Intel Xeon).", "r²SCAN response to a field in VASP, 4 runs (98 to 101 atoms): 1,270 to 4,134 s each on 16 vCPUs (AMD EPYC, Intel Xeon).", "r²SCAN+rVV10 force constants in VASP, 4 runs (98 to 101 atoms): 1,561 to 2,034 s each on 16 vCPUs (AMD EPYC, Intel Xeon).", "r²SCAN+rVV10 elastic constants in VASP, 6 runs (98 to 101 atoms): 2,032 to 5,180 s each on 16 vCPUs (AMD EPYC, Intel Xeon).", "HSE06 levels in VASP, 4 runs (98 to 101 atoms): 178 to 405 s each on 16 vCPUs (AMD EPYC, Intel Xeon).", "r²SCAN optical spectrum in VASP, 4 runs (98 to 101 atoms): 1,107 to 2,343 s each on 16 vCPUs (AMD EPYC, Intel Xeon)."]}